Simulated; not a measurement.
{"title": "Self-diffusion of Al in Al₃Sc, by Al vacancies", "series": ["Guests in Al₃Sc, on the Al site"], "method": "Plane-wave PAW DFT in our DFT code, in a neutral periodic cell of the ideal crystal, of fixed size, at 0 K, with no zero-point energy or spin–orbit coupling. The learned potential PET-OMat-S 1.0 proposed starting structures, and gives none of the values. r²SCAN relaxed them with quicker settings: a 2×2×2 k-mesh, a smearing of 0.2 eV, coarser grids, larger cores for a host's late metals, and plane waves that fade out around 390 eV. r²SCAN's energies are single points at those structures, on a 6×6×6 mesh (interpolated from a coarser one) with that cutoff at 390 eV and a search for lower electronic and magnetic states, and are extrapolated from a smearing of 0.1 eV to none. PBEsol, RPBE and optB86b-vdW gave single points on the coarse mesh, with spin only where r²SCAN has moments and with those structures stretched to each one's own lattice, and take r²SCAN's correction for the mesh.", "search": "The potential found 10 forms and tried 40 paths between them. r²SCAN then made 11 relaxations, screened the saddles that could matter by single points, and made 6 climbing-image elastic bands, from bent starts. No saddle's vibrations were calculated. The search allows one vacancy, within 5.3 Å of the guest, and at most one host atom on a wrong site, so it leaves out clusters of vacancies. This is diffusion through the perfect lattice, while in a real film grain boundaries are often much faster.", "definitions": "The guest is one marked atom of the host's. The migration barrier is the highest saddle of the lowest path found on which the guest can travel without end, over the defect's lowest form. The activation energy also has the cost of making the vacancy. A removed host atom goes to a reservoir at either of two limits. Each is where the host meets that pure element (face-centred cubic Al; hexagonal close-packed Sc) or, if that comes first, where the other element's vacancies cost nothing. Each method has its own limits, which are named as in r²SCAN. These are outer bounds, which ignore antisites, the host's other compounds and any that the guest would form. A relaxation volume is by how much the defect would swell a free crystal, and directions are on the conventional cell's three axes.", "known_errors": "Against measurements, the main method's activation energies with equilibrium vacancies, taken at a pure element's chemical potential or midway between the two and not at these records' narrower limits, were 51% off on average (2.25 eV, and at worst 101% too high, for Mo in MoSi₂) for 10 cases in TiC, ZrC, NbC, NiAl, MoSi₂, TiSi₂, CoSi₂ and TiN, and 9 were too high. That misses our mark for the values. The other functionals erred alike. The cell's size and the search's limits explain a part. The rest, which wasn't tested, is probably that real samples are off stoichiometry, and diffuse by clusters of defects or along boundaries. So diffusion in a real film may be many decades faster. The barrier wasn't checked apart from the other terms. In tests, a final mesh 1.6 times as dense moved 9 barriers by 0.01 eV on average (0.4% of their size, and 0.03 eV at most), and 21 vacancies' formation energies by 0.03 eV on average (1.4% of their size, and 0.13 eV at most). Cells of twice the size moved 14 barriers by 0.09 eV on average (3.0% of their size, and 0.39 eV at most), and 12 vacancies' formation energies by 0.07 eV on average (2.3% of their size, and 0.29 eV at most). VASP in our DFT code's place moved 7 barriers by 0.01 eV on average (0.3% of their size, and 0.02 eV at most), and 4 vacancies' formation energies by 0.01 eV on average (0.3% of their size, and 0.02 eV at most). The search can miss a lower path or form. Of 53 routes that a test searched again, twice as hard and with other potentials, 4 ended with a saddle or a resting form over 0.1 eV lower, and 2 with one that much higher, by up to 23% of the barrier. ", "host": {"name": "Al₃Sc", "structure": "Cu₃Au type", "space_group": "Pm-3m (221)", "r²SCAN lattice constants, Å": [4.087, 4.087, 4.087], "r²SCAN bulk modulus, GPa": 94, "supercell": "108 sites, at least 12.26 Å from their images", "formation energy, eV per atom": {"r²SCAN": -0.49, "PBEsol": -0.47, "RPBE": -0.44, "optB86b-vdW": -0.48}, "r²SCAN mean Bader charges, e": {"Al": -0.42, "Sc": 1.25}, "r²SCAN chemical potentials, in eV from the pure elements'": {"Al-rich": {"Al": 0.0, "Sc": -1.96}, "Sc-rich": {"Al": -0.65, "Sc": 0.0}}}, "values": {"migration barrier, eV": {"r²SCAN": 1.05, "PBEsol": 0.99, "RPBE": 0.91, "optB86b-vdW": 0.93}, "vacancy's formation energy, eV": {"against pure Al": {"r²SCAN": 1.51, "PBEsol": 1.57, "RPBE": 1.35, "optB86b-vdW": 1.45}, "Al-rich": {"r²SCAN": 1.51, "PBEsol": 1.57, "RPBE": 1.35, "optB86b-vdW": 1.45}, "Sc-rich": {"r²SCAN": 0.86, "PBEsol": 0.94, "RPBE": 0.76, "optB86b-vdW": 0.81}}, "activation energy with equilibrium vacancies, eV": {"Al-rich": {"r²SCAN": 2.57, "PBEsol": 2.56, "RPBE": 2.26, "optB86b-vdW": 2.38}, "Sc-rich": {"r²SCAN": 1.91, "PBEsol": 1.93, "RPBE": 1.67, "optB86b-vdW": 1.74}}, "directions": "That barrier is for travel in all three dimensions.", "agreement": "r²SCAN, PBEsol, RPBE and optB86b-vdW put the migration barrier from 0.91 to 1.05 eV, a spread of 13% of r²SCAN's value."}, "rates": {"about": "Each is log₁₀ of a rate in s⁻¹, as ν exp(−E/kT) with that functional's energy. ν is 4.8 THz, the frequency in a sine-shaped well of the limiting hop's r²SCAN height, length and mass. That leaves out the entropy and the number of equivalent hops, which can add two or more decades, and an error of 0.1 eV is 0.75 decades at 400 °C.", "one vacancy's passages over the highest saddle": {"100 °C": {"r²SCAN": -1.5, "PBEsol": -0.6, "RPBE": 0.4, "optB86b-vdW": 0.1}, "400 °C": {"r²SCAN": 4.8, "PBEsol": 5.3, "RPBE": 5.9, "optB86b-vdW": 5.7}, "800 °C": {"r²SCAN": 7.7, "PBEsol": 8.1, "RPBE": 8.4, "optB86b-vdW": 8.3}}}, "the lowest form, in r²SCAN": {"form": "The guest is on a site of Al, 0.0 Å from its centre. Empty site: Al (5.0 Å from the guest).", "guest's nearest atoms' distances, Å": {"Sc": [2.88, 2.89, 2.89, 2.9], "Al": [2.88, 2.89, 2.89, 2.89, 2.89, 2.89, 2.89, 2.91]}, "guest's Bader charge, e": -0.42, "guest's Bader volume, Å³": 18.9, "guest's moment, μB": 0.0, "relaxation volume, Å³": -0.7, "atoms around the guest (x y z from it, Å)": "Sc 2.03 -2.04 -0.01; Al 0.01 2.03 2.04; Al 2.04 0.00 -2.04; Al 0.03 -2.04 2.04; Al 0.00 2.04 -2.04; Sc 2.04 2.04 0.00; Sc -2.05 -2.04 0.01; Al -0.01 -2.04 -2.05; Al -2.05 0.00 2.04; Al -2.05 0.00 -2.04; Sc -2.05 2.05 0.00; Al 2.07 -0.02 2.04"}, "the highest saddle, in r²SCAN": {"on a hop in which": "an atom of Al moves 2.82 Å", "that atom's nearest atoms' distances, Å": {"Al": [2.54, 2.54, 2.97, 2.97], "Sc": [2.76, 2.76]}, "guest's nearest atoms' distances, Å": {"Al": [2.85, 2.87, 2.87, 2.9, 2.9, 2.91, 2.91], "Sc": [2.87, 2.88, 2.89, 2.91]}, "guest's Bader charge, e": -0.44, "guest's Bader volume, Å³": 20.2, "guest's moment, μB": 0.0, "relaxation volume, Å³": 2.7, "atoms around the guest (x y z from it, Å)": "Al 1.99 -0.06 2.04; Al -2.02 0.00 2.03; Al -0.01 -2.00 -2.06; Sc -2.02 -2.04 0.00; Sc 2.06 -2.00 -0.10; Sc 2.03 2.06 0.00; Al -0.01 2.05 -2.04; Al -2.05 0.01 -2.05; Al -0.01 2.07 2.03; Al 2.04 0.04 -2.07; Sc -2.05 2.06 -0.01"}, "path": {"about": "Energies here are r²SCAN's with the quicker settings, over form A, which is the lowest with the final ones. These hops can be repeated without end, and each round advances the guest by 2.36 Å along [1 1 -1] on average.", "forms": {"A": {"energy, eV": 0.0, "form": "The guest is on a site of Al, 0.0 Å from its centre. Empty site: Al (5.0 Å from the guest)."}, "B": {"energy, eV": 0.0, "form": "The guest is on a site of Al, 0.03 Å from its centre. Empty site: Al (4.1 Å from the guest)."}, "C": {"energy, eV": 0.0, "form": "The guest is on a site of Al, 0.04 Å from its centre. Empty site: Al (2.9 Å from the guest)."}}, "hops": [{"from": "A", "to": "B", "in which": "an atom of Al moves 2.82 Å", "top, eV": 1.04}, {"from": "B", "to": "A", "in which": "an atom of Al moves 2.82 Å", "top, eV": 1.04}, {"from": "A", "to": "C", "in which": "an atom of Al moves 2.82 Å", "top, eV": 1.04}, {"from": "C", "to": "C", "in which": "the guest moves 2.82 Å", "top, eV": 1.04}, {"from": "C", "to": "A", "in which": "an atom of Al moves 2.82 Å", "top, eV": 1.04}, {"from": "A", "to": "A", "in which": "an atom of Al moves 2.82 Å", "top, eV": 1.04}]}, "run_times": ["r²SCAN relaxation of the perfect supercell, in our DFT code (108 atoms): 33 s on 16 vCPUs (AMD EPYC).", "r²SCAN single points at the full cutoff, on the fine mesh with a search for lower electronic states, and on the coarse mesh, in our DFT code, 7 runs (107 to 108 atoms): 373 to 453 s each on 16 vCPUs (AMD EPYC).", "single points in PBEsol, RPBE, optB86b-vdW, in our DFT code, 3 runs (107 to 108 atoms): 71 to 348 s each on 8 vCPUs (AMD EPYC).", "relaxations of a reference crystal or molecule in each functional, in our DFT code, 6 runs (2 to 4 atoms): 5 to 13 s each on 8 vCPUs (AMD EPYC).", "a search for forms and paths with the learned potential PET-OMat-S 1.0, which only proposes structures (107 atoms): 258 s on 8 vCPUs (AMD EPYC).", "a stretch of the search for the lowest path, which is many r²SCAN relaxations and elastic bands, in our DFT code (107 atoms): 838 s on 16 vCPUs (AMD EPYC).", "a search for single sites' forms with the learned potential PET-OMat-S 1.0, which only proposes structures (107 atoms): 114 s on 4 vCPUs (Intel Xeon).", "r²SCAN relaxations of one site, in our DFT code (107 atoms): 89 s on 8 vCPUs (AMD EPYC)."]}